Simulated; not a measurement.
{"formula": "IrPTe", "space_group": "Pbca", "property": "Bader charges", "method": {"name": "r²SCAN, with Bader's analysis of the density", "program": "our DFT code", "known_error": "In our tests on over 100 crystals, our DFT code's and VASP's mean charges of an element differed by 0.01 e in the median, and by about 0.3 e at most, in perchlorates, where our DFT code's match a calculation with all the electrons."}, "notes": ["A Bader charge is not an oxidation state: in a salt it's usually smaller, and in an alloy it also counts how the atoms share the space.", "Our own script averages the atoms' charges, and gives any maximum of the density on a bond between two like atoms of a non-metal or metalloid to those atoms.", "The values leave out spin–orbit coupling.", "The remaining notes are on the crystal's structure and ground state.", "A real form can lie above another if it is made at high pressure or temperature. DFT can also misrank two forms, as r²SCAN puts rutile above anatase, and hcp Co above bcc."], "caution": "The crystal's structure or ground state is in some doubt; see the notes after the results.", "values": {"mean_charges_e": {"Ir": -0.22, "P": 0.0, "Te": 0.21}, "mean_basin_volumes_Å3": {"Ir": 18.5, "P": 15.8, "Te": 22.5}}, "structure": {"cell": {"a": 6.069, "b": 6.089, "c": 12.305}, "sites": [["Ir", "8c", 0.0209, 0.174, 0.1418], ["P", "8c", 0.123, 0.5455, 0.1898], ["Te", "8c", 0.1197, 0.2112, 0.9271]], "relaxed_in": "r²SCAN", "starting_structure": "a calculated one from the Materials Project"}, "ground_state": {"method": "r²SCAN", "program": "our DFT code", "energy_above_hull_meV_per_atom": 36, "magnetic_order": "none"}, "notes_on_the_results": {"notes": ["The remaining notes are on the crystal's structure and ground state.", "Another structure of this formula, one built by analogy with a form of IrAsTe, in space group P2_13, lies 28 meV per atom below the crystal.", "Without spin–orbit coupling, a narrow gap in r²SCAN of a compound of Sb, Te, Hg or Tl can be too wide as well as too narrow."]}, "run_times": {"this_property": ["Our DFT code, r²SCAN single point with Bader charges (24 atoms, 100 k-points): 17 s on 16 vCPUs (AMD EPYC)."]}}